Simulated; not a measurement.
{"formula": "SrPd2AsP", "space_group": "I4mm", "property": "electric field gradients and quadrupole couplings", "method": {"name": "r²SCAN", "program": "dft", "known_error": "In our tests on 74 crystals, 83 quadrupole couplings of various elements lay typically 10% from the measured ones, and within 25% four times in five, though small ones can be far off."}, "notes": ["The gradients are for atoms at rest. Vzz is the tensor's principal value of largest size. A coupling is the size of eQVzz/h, for the isotope's tabulated quadrupole moment Q (Stone, IAEA, INDC(NDS)-0833, 2021)."], "caution": "Some of these results are doubtful; see the notes after them.", "values": {"sites": {"Sr": {"Vzz_1e21_V_per_m2": -0.93, "asymmetry": 0.0, "isotope": "87Sr", "quadrupole_coupling_size_MHz": 6.88, "highest_NQR_line_MHz": 1.15}, "Pd": {"Vzz_1e21_V_per_m2": null}, "As": {"Vzz_1e21_V_per_m2": 15.1, "asymmetry": 0.0, "Vzz_axis": "along c (towards a neighbouring P)", "isotope": "75As", "quadrupole_coupling_size_MHz": 114, "highest_NQR_line_MHz": 56.9}, "P": {"Vzz_1e21_V_per_m2": 5.32, "asymmetry": 0.0}}}, "structure": {"cell": {"a": 4.311, "c": 10.086}, "sites": [["Sr", "2a", 0, 0, 0], ["Pd", "4b", 0, 0.5, 0.2432], ["As", "2a", 0, 0, 0.3872], ["P", "2a", 0, 0, 0.6254]], "relaxed_in": "r²SCAN", "starting_structure": "a calculated one from the Open Quantum Materials Database"}, "ground_state": {"method": "r²SCAN", "program": "dft", "energy_above_hull_meV_per_atom": 15, "magnetic_order": "none"}, "notes_on_the_results": {"notes": ["In 10²¹ V/m², Vzz comes out as +2.39 (asymmetry 0.55) at Pd. That isn't given as a value, since it's what is left of large parts that cancel, on which our codes have disagreed.", "By Löwdin's projections, As's p orbital along the axis of Vzz holds 1.01 electrons, and the two across it 1.29 each on average. These counts move charge from anions to cations, so they compare only between sites with like neighbours, and to about 0.03 electron. In our tests such counts followed large changes of a gradient, but not always those of about 10%.", "At Sr and P, a coarser mesh of k-points may change the gradient by up to a quarter, or by 0.04 × 10²¹ V/m² where it is small."]}, "run_times": {"this_property": ["r²SCAN single point with electric field gradients, 2 runs (5 atoms): 19 s (2,025 k-points) and 49 s (4,608 k-points) on 4 vCPUs (AMD EPYC).", "r²SCAN single point (5 atoms, 972 k-points): 21 s on 4 vCPUs (AMD EPYC).", "Together these used 5.9 vCPU-minutes."]}}